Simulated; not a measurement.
{"formula": "TaRu7", "space_group": "P-6m2", "property": "dilute substitutional solute", "of": {"solute": "Mn"}, "method": {"name": "r²SCAN supercell, relaxed in a fixed cell and corrected for its strain", "program": "dft", "known_error": "In pure non-magnetic metals, plain r²SCAN missed 22 measured heats of solution by 0.13 eV on average and up to 0.5, 32 changes of volume by 0.6 Å³ and up to 3.8, with transition metals' the worst, and 18 bindings with a vacancy by 0.07 eV and up to 0.2, and all three heats at saturation were 0.3 to 0.7 eV too high; no compound was checked."}, "notes": ["One atom of Mn took the place of one of Ta or Ru in a supercell of 48 atoms that repeats every 9.5 Å, and the atoms were relaxed in the fixed cell. Each of four unlike sites was calculated.", "No site between the atoms was calculated. Each relaxation kept its starting symmetry, so a lower form with less would have been missed. Zero-point motion and the entropy of vibrations are left out.", "An element's sites are numbered in the order in which the structure lists them.", "The values leave out spin–orbit coupling."], "values": {"replaces": "Ta", "heat_of_solution_from_its_element_eV": -0.13, "chemical_potential_of_the_replaced_atom_for_that_heat_from_its_element_eV": -1.07, "heat_of_solution_at_saturation_eV": 0.38, "change_of_volume_Å3_per_solute_atom": -4.7, "solute_moment_μB": 3.0}, "structure": {"cell": {"a": 5.467, "c": 4.331}, "sites": [["Ta", "1a", 0, 0, 0], ["Ru", "1d", "1/3", "2/3", 0.5], ["Ru", "3j", 0.4965, 0.5035, 0], ["Ru", "3k", 0.8284, 0.1716, 0.5]], "relaxed_in": "r²SCAN", "starting_structure": "an ordered model of a disordered alloy, made by putting other elements into a structure from the Materials Project or the Crystallography Open Database and relaxing it with the learned potential PET-OMat"}, "ground_state": {"method": "r²SCAN", "program": "dft", "energy_above_hull_meV_per_atom": 39, "magnetic_order": "none"}, "notes_on_the_results": {"notes": ["Its heat of solution on Ta is −0.13 eV, counted from antiferromagnetic δ-Mn (space group Im-3m, lower in r²SCAN than its usual form), so dissolving it gives off heat. That is for the growth of the host that favours the solute most, with a chemical potential, counted from the element at 0 K, of −1.07 eV for Ta, in equilibrium with elemental Ru. It would be 0.02 eV on Ru2, 0.06 eV on Ru3 and 0.25 eV on Ru1, in the growth that favours each. At saturation the heat on Ta is 0.38 eV, with chemical potentials, counted from the elements at 0 K, of −0.51 eV for Mn and −1.07 eV for Ta, in equilibrium with elemental Ru and solid TaMnRu₂ from the Materials Project. The higher that is, the less dissolves. The host lies 39 meV per atom above its competing phases, which set the chemical potentials. Its own atoms' are on average that much higher, and one element's may be several times that, which would shift the heats.", "Relaxing moves the nearest atoms: 12 Ru by 0.04 Å inwards on average. By the cell's stress and the host's bulk modulus, each atom of Mn would shrink the crystal by 4.7 Å³, or 33% of a mean atom's volume. For the fixed cell's strain, 0.02 eV has been taken off its energy there. The Mn has a moment of 2.95 μB. A real solute's may fluctuate or be screened, which this calculation can't show, and its size and heat depend on it. The cell has a net moment of 1.10 μB, against the solute's. The host's largest moments, up to 0.24 μB, are on 6 Ru at 2.7 Å from the solute's site."]}, "run_times": {"this_property": ["Choice of a supercell: 2 s on 16 vCPUs (AMD EPYC).", "r²SCAN single point, 2 runs (8 atoms, 1,296 k-points): 54 to 67 s each on 4 vCPUs.", "r²SCAN single point, 9 runs: from 8 s (8 atoms, 1,296 k-points) to 8.2 min (48 atoms, 6×6×6 k-mesh, spin-polarised) on 16 vCPUs (AMD EPYC), summing to 28 min.", "r²SCAN relaxation in a fixed cell, 12 runs (48 atoms, 3×3×3 k-mesh): from 27 s (4 steps) to 2.6 min (spin-polarised, 6 steps) on 16 vCPUs (AMD EPYC), summing to 15 min.", "Together these used 12 vCPU-hours.", "Its runs, timed or not, include those on the perfect crystal, but not any shared ones behind its elements' energies and its competing phases."]}}